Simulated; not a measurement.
{"formula": "Mg2ZnTe3", "space_group": "Cc", "property": "point defect", "of": {"defect": "Al on Zn's site"}, "method": {"name": "r²SCAN+rVV10 supercell at one k-point, searched from several starting structures in PBEsol, corrected for its size, and set against HSE06's band edges", "program": "VASP 6.6.1, with our DFT code for the band edges and the permittivity, and pydefect 0.10.1 for the correction", "known_error": "Twenty donors' levels were 0.15 eV from measured ones on average, but the seven deeper than 0.1 eV were 0.4 off and the worst 1.4; formation energies were 0.5 eV off for Schottky and Frenkel pairs, nearly all in halides, and a like calculation of neutral oxygen vacancies was 0.8 eV off."}, "notes": ["Charges from +1 to −1 were calculated, in a supercell of 48 atoms whose images lie 11.8 Å apart. There, at one mean-value k-point, away from Γ, VASP relaxed twelve defect structures with PBEsol, and then, with r²SCAN+rVV10, the best at each charge that the defect held. A relaxation stops, often at its first step in the second functional, once it is predicted to gain under 4 meV more in the first or 8 meV in the second, and that gain is counted. One that runs out of steps may have up to 50 meV left. The size correction (after Kumagai and Oba) uses a static permittivity of 8.2.", "The remaining notes are on the crystal's structure and ground state.", "The gap in r²SCAN+rVV10 is typically 20 to 30% too narrow, by our tests.", "With spin–orbit coupling a gap in r²SCAN+rVV10 is usually too narrow, so it needn't be nearer the real one than the gap without."], "caution": "Some of these results are doubtful; see the notes after them.", "structure": {"cell": {"a": 7.737, "b": 13.444, "c": 7.714, "beta": 109.17}, "sites": [["Mg", "4a", 0, 0.0841, 0], ["Mg", "4a", 0.0006, 0.253, 0.5006], ["Zn", "4a", 0.0012, 0.4199, 0.0014], ["Te", "4a", 0.3633, 0.4159, 0.1189], ["Te", "4a", 0.3799, 0.2421, 0.6199], ["Te", "4a", 0.3824, 0.077, 0.1364]], "relaxed_in": "r²SCAN+rVV10", "starting_structure": "a calculated one from the Alexandria database"}, "values": {"host_band_gap_eV": 2.93, "stable_charges": null, "transition_levels": [{"charges": "+1/0", "above_valence_band_eV": null, "below_conduction_band_eV": null}, {"charges": "0/-1", "above_valence_band_eV": null, "below_conduction_band_eV": null}], "formation_energy_with_fermi_level_at_valence_band_top_eV": {"+1": -1.33, "0": null, "-1": 3.74}, "formation_energy_with_fermi_level_in_mid_gap_eV": 0.13, "growth_for_these_energies": {"favours_the_defect": "most", "chemical_potentials_from_elements_at_0_K_eV": {"Al": 0.0, "Zn": -0.14}, "in_equilibrium_with": ["the phases into which the crystal would decompose, in its place", "elemental Al", "solid ZnTe from the Materials Project", "solid ZnAl₂Te₄ from the Materials Project"]}, "unpaired_electrons": {"+1": 0, "0": 1, "-1": 0}}, "ground_state": {"method": "r²SCAN+rVV10", "program": "our DFT code", "energy_above_hull_meV_per_atom": 14, "magnetic_order": "none"}, "notes_on_the_results": {"notes": ["Aligned by the mean electrostatic potential, HSE06's valence-band top lies 0.27 eV below r²SCAN+rVV10's, and its conduction-band bottom 0.06 eV above r²SCAN+rVV10's, whose gap is 2.59 eV with the supercell's settings. These values leave out spin–orbit coupling, which narrows the ground state's gap by 0.25 eV. Unless it is said below, a deep level stays put while those edges move, so its depth changes by that edge's shift.", "At a charge of +1, it has 4 Te at 2.63 Å, where Zn had 4 Te at 2.65 Å. At a charge of −1, it has 3 Te at 2.78 to 2.84 Å, 2 Mg at 2.93 to 3.07 Å and 1 Zn at 3.31 Å, where Zn had 4 Te at 2.65 Å (of which 1 Te is now 4.27 Å away), and lies 1.8 Å off the site. At a charge of 0 the defect has the localised electron. 32% of its orbital is on one Al, with 45% in all on three Te nearby. The Al's 4 bonds to Te, of 2.63 Å, lengthen by between 0.13 and 0.18 Å. The Al moves 0.19 Å relative to those neighbours.", "These energies put the crystal 14 meV per atom above its competing phases of other formulas, which is within the functional's error, so it is taken as level with them, which narrows the chemical potentials' range or fixes them.", "The following capture's numbers are only for information, and aren't settled, since the energy of one of its two charges isn't. At a charge of 0 the defect can capture a hole from the valence-band top, which frees 2.47 eV. The atoms then move, by 5.7 amu^½ Å in mass-weighted distance, and give 0.57 eV to phonons, so the emission peaks at 1.90 eV. Of that relaxation, 0.09 eV is the correction for the cell's size, mostly for the ions' polarisation beyond it. The motion and its forces are only those within the cell. By the forces that set off that motion, the phonons' mean energy is 19 meV, and so the Huang–Rhys factor is 31. That makes the band 0.24 eV wide at half its height in the cold, and 0.41 eV at 300 K. The two states' parabolas cross 1.6 eV up, which is the classical barrier to capture without light. Any error in HSE06's gap passes into these energies.", "At a charge of 0 the electron is loosely trapped. In our tests such ones came out up to 1.1 eV deeper than in HSE06, so that charge's energy and levels aren't settled.", "These numbers aren't settled, and are only for information. The charges that came out stable are +1, 0 and −1. With the Fermi level at the valence-band top, the formation energy came out at 1.14 eV at a charge of 0. A localised carrier's energy is from an orbital of the distorted cell without it, and moves with its band edge from r²SCAN to HSE06. Counted from the valence-band top, the runs put the level (+1/0) at 2.47 eV and the level (0/−1) at 2.60 eV.", "With the Fermi level less than 1.33 eV above the valence-band top its energy is below zero, so it would form until it had pushed the Fermi level back.", "Only the nearest neighbours are listed, so longer bonds may be left out. HSE06 often makes so wide a gap too narrow, by a few tenths of an eV or, in the widest, by over 2 eV, so levels may lie further from one edge or both than is given, and one just inside the true gap may be missed. The edges' error also passes into the formation energies of charged states, and of those with a shallow or localised carrier."]}, "run_times": {"this_property": ["Our DFT code, r²SCAN single point, 2 runs (12 atoms): 28 s (3×3×3 k-mesh) and 40 s (5×5×5 k-mesh) on 4 vCPUs.", "Our DFT code, r²SCAN single point with band energies, 3 runs (12 atoms): from 17 s (4×4×4 k-mesh, bands at 4 k-points) to 2.6 min (3×3×3 k-mesh, bands at 80 k-points) on 4 vCPUs, summing to 3.2 min.", "Our DFT code, HSE06 single point with band energies (12 atoms, 3×3×3 k-mesh, bands at 3 k-points): 75 s on 16 vCPUs (AMD EPYC).", "Our DFT code, r²SCAN DFPT Γ-point phonons, permittivity and Born charges with their ground state (12 atoms, 36 k-points, further k-points of its own for the field's response): 8.8 min on 4 vCPUs (Intel Xeon Platinum 8259CL).", "pydefect, finite-size charge corrections, 17 runs: 2 to 4 s each on 4 vCPUs (AMD EPYC), summing to 46 s.", "Its runs, timed or not, include those on the perfect crystal, and any on an element, but not those behind its hull of competing phases."]}}